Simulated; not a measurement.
{"formula": "Ag3Ga2Al2", "space_group": "C2/m", "property": "orbital make-up of the electronic states", "method": {"name": "r²SCAN, with Löwdin's projections of the states", "program": "our DFT code", "known_error": "In our tests on 61 crystals, our DFT code and VASP agreed within 0.05 eV on a centre and 1 point on a share nine times in ten, but another choice of orbitals often changes a share by 10 to 60% of itself, and typically moves a centre by 0.1 eV, or by 0.3 for an early metal's d and 0.7 for a metal's p."}, "notes": ["Our DFT code projects the states on free atoms' orbitals, made orthogonal by Löwdin's method, and our own script averages over energy, so counts and shares are approximate.", "A shell's centre is the mean energy of the middle 80% of its filled states, over all its element's atoms, and its marks are the means around their 10% and 90% points. Its count includes its share of the bonds, so a formally empty shell has one too.", "Energies are from the Fermi level, and states are counted down to −12 eV, or −17 for Ga 4s, Ga 4p and Al 3p. A shell may have gaps between its marks, so its centre is a mean and needn't be a level. Weight in a distant band can pull a mark far out, and the centre too.", "Densities of states are of both spins, and are converged to about 5%, except beside narrow peaks and in dips. Those at the Fermi level are averaged over about 0.1 eV, so beside a steep edge they take in its tail.", "The rest of the states lies in shells that aren't named, such as most elements' outer s, or in no orbital, as between the atoms. Most metals' empty p shells aren't projected on, so their neighbours' counts and shares take in part of that weight."], "values": {"filled_shells": {"Ag 4d": {"electrons_per_atom": 9.7, "centre_eV": -5.76, "lower_mark_eV": -6.9, "upper_mark_eV": -4.4}, "Ga 4s": {"electrons_per_atom": 1.2, "centre_eV": -6.71, "lower_mark_eV": -9.6, "upper_mark_eV": -1.7}, "Ga 4p": {"electrons_per_atom": 2.3, "centre_eV": -3.72, "lower_mark_eV": -7.7, "upper_mark_eV": -0.8}, "Al 3p": {"electrons_per_atom": 2.2, "centre_eV": -3.74, "lower_mark_eV": -8.2, "upper_mark_eV": -0.7}}, "states_at_the_fermi_level_per_eV_per_atom": 0.21, "mean_states_per_eV_per_atom_in_ranges_from_the_fermi_level": {"−1.5 to 0 eV": 0.3, "−0.3 to 0 eV": 0.22, "0 to 0.3 eV": 0.2, "0 to 1.5 eV": 0.29}, "shares_at_the_fermi_level_percent": {"Al 3p": 34, "Ga 4p": 31, "Ag 4d": 9, "Ga 4s": 7, "the rest": 20}, "states_at_the_fermi_level_per_eV_per_atom_of_its_element": {"Ag 4d": 0.042, "Ga 4s": 0.052, "Ga 4p": 0.23, "Al 3p": 0.25}}, "structure": {"cell": {"a": 12.139, "b": 4.402, "c": 5.131, "beta": 114.2}, "sites": [["Ag", "2a", 0, 0, 0], ["Ag", "4i", 0.2585, 0, 0.3365], ["Ga", "4i", 0.1147, 0, 0.6519], ["Al", "4i", 0.3749, 0, 0.9863]], "relaxed_in": "r²SCAN", "starting_structure": "a calculated one from the Alexandria database"}, "ground_state": {"method": "r²SCAN", "program": "our DFT code", "energy_above_hull_meV_per_atom": 75, "magnetic_order": "none"}, "notes_on_the_results": {"notes": ["Within 1.5 eV of the Fermi level the density of states, per eV and atom and averaged over about 0.1 eV, is highest (0.39) at −1.45 eV. Within 1.5 eV of the Fermi level it is lowest (0.20) at +0.20 eV."]}, "run_times": {"this_property": ["Our DFT code, r²SCAN single point with density of states (7 atoms, 648 k-points, 3,584-point k-mesh for the density of states): 33 s on 16 vCPUs (AMD EPYC)."]}}